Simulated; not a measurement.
{"material": "amorphous Si₇₄N₂₆ at 2.509 g/cm³", "family": "covalent amorphous films", "design": {"base": "Si", "second": "N", "second_percent": 26, "third": null, "third_percent": 0, "fourth": null, "fourth_percent": 0, "packing": 98}, "nominal_atomic_percent": {"N": 26.0, "Si": 74.0}, "method": "One cell of this glass, which learned potentials quenched from the melt and DFT then relaxed. One cell's values scatter about the glass's. Springs hindered gas molecules from forming while it was hot, and where there is Si they also hinder any O from bonding to C or H. The density is an input. So fast a quench leaves far more dangling bonds than a real film has, and the composition may really crystallise or unmix. VASP then calculated the cells in r²SCAN+rVV10 at one k-point, without spin. A cell counts as relaxed if no force is over 0.15 eV/Å. A learned potential proposes how the ions follow a strain or a field, and directions in which it slides are pinned. That can leave one cell's modulus a fifth too high. The moduli are Voigt's averages, an upper bound. Neighbours are counted within 0.4 Å of the sum of their covalent radii but not across four-membered rings, and their means are over the atoms other than hydrogen. The mean bond length averages each kind of bond's median, and leaves out bonds to hydrogen. The formation energy is from the elements' crystals and molecules, whose runs had their own cutoff and k-meshes, with no correction. The electrons' responses are plain r²SCAN's. The spectrum is of independent electrons on a finer mesh, with the empty bands raised by HSE06's shift. The index is at 633 nm, from ε∞ in a finite field, with that spectrum's dispersion. A defect's absorption can pull a cell's index below √ε∞.", "check_against_measurements": {"summary": "Against measurements on deposited films, at their measured densities, this method's mean error, and its root-mean-square error in a change, were: Young's modulus 15% high and 31% (9 cases, and 4 with no value); index 31% high and 76% (10 cases, and 7 with no value); dielectric constant κ 4% low and 23% (13 cases, and 1 with no value). Over amorphous materials of all sorts, they were 1% high and 2% for 50 bond lengths, and 1% high and 13% for 53 coordination numbers. The index did no better than predicting no change. No formation energy or thermal conductivity was compared.", "properties": {"Young's modulus": {"bar": "missed, with an error in a change of 31%, against a bar of 22% and 143% for predicting no change", "least_change_taken_as_resolved": "37%"}, "dielectric constant κ": {"bar": "missed, with an error in a change of 23%, against a bar of 15% and 40% for predicting no change", "least_change_taken_as_resolved": "27%"}, "mean bond length": {"bar": "missed, with an error in a change of 2.7% among films, against a bar of 2% and 22% for predicting no change", "least_change_taken_as_resolved": "4%"}, "mean coordination number": {"bar": "missed, with an error in a change of 13% (15% among films), against a bar of 10% and 69% for predicting no change", "least_change_taken_as_resolved": "17%"}}, "failed": {"refractive index": "an error in a change of 76%, against a bar of 3.5% and 18% for predicting no change"}}, "atoms_in_the_cell": {"N": 26, "Si": 74}, "density_g_per_cm3": 2.509, "youngs_modulus_gpa": 143.166, "mean_coordination": 3.68, "mean_bond_length_angstrom": 2.108, "formation_energy_ev_per_atom": -0.294, "pressure_gpa": -1.39, "bulk_modulus_gpa": 89.44, "shear_modulus_gpa": 58.046, "failures": [], "structure_from_the_learned_potential": {"cubic_cell_side_angstrom": 11.736, "positions_angstrom": {"N": [[8.74, 2.012, 8.113], [4.022, 1.342, 6.899], [7.502, 7.588, 8.165], [11.24, 2.051, 5.201], [10.568, 4.878, 5.568], [5.42, 3.324, 2.882], [5.464, 5.611, 7.274], [1.814, 2.935, 6.768], [6.756, 4.894, 4.845], [4.222, 3.712, 5.308], [9.671, 0.63, 3.241], [3.448, 1.369, 4.016], [6.749, 3.37, 9.684], [8.62, 0.663, 5.717], [1.36, 4.067, 4.306], [2.799, 5.518, 6.517], [6.534, 0.333, 7.581], [11.479, 1.216, 7.802], [10.76, 3.885, 8.264], [7.955, 2.533, 3.572], [6.35, 3.034, 7.005], [8.174, 4.858, 7.833], [5.948, 1.473, 4.977], [10.535, 3.514, 2.935], [1.665, 0.292, 6.058], [3.914, 3.693, 8.589]], "Si": [[1.585, 1.832, 1.634], [6.85, 5.998, 8.289], [10.933, 6.944, 7.925], [4.61, 6.638, 3.404], [10.199, 0.63, 4.933], [5.693, 1.504, 6.688], [3.302, 0.48, 5.565], [7.456, 8.642, 5.261], [8.26, 0.474, 7.421], [9.617, 5.115, 11.217], [9.02, 10.442, 8.886], [3.26, 0.492, 2.472], [5.648, 10.996, 8.7], [9.372, 2.256, 2.609], [6.542, 8.839, 7.39], [7.225, 10.371, 10.394], [8.128, 7.786, 1.031], [10.771, 11.011, 10.326], [3.226, 6.849, 5.426], [1.337, 7.362, 2.139], [0.677, 1.678, 6.426], [4.24, 9.416, 0.187], [6.852, 6.557, 4.212], [10.647, 1.627, 10.868], [11.331, 3.654, 4.507], [11.151, 10.26, 5.504], [8.461, 11.136, 2.609], [7.511, 3.868, 11.211], [6.993, 3.954, 3.364], [7.557, 3.265, 8.175], [3.187, 6.472, 9.904], [3.509, 8.223, 2.055], [4.743, 2.46, 4.206], [3.831, 5.345, 7.931], [1.197, 7.413, 4.447], [1.975, 3.875, 2.625], [9.719, 8.465, 4.878], [11.653, 9.148, 1.733], [4.363, 8.482, 6.631], [8.16, 5.846, 2.377], [0.055, 9.05, 11.149], [4.516, 10.281, 5.095], [2.503, 8.759, 10.262], [11.056, 6.607, 5.575], [6.312, 8.433, 11.391], [3.01, 2.359, 7.913], [7.341, 0.059, 0.599], [9.855, 4.969, 7.241], [1.32, 10.523, 6.956], [11.25, 5.081, 9.457], [6.559, 10.265, 3.837], [0.85, 9.688, 3.823], [7.512, 1.097, 4.449], [5.326, 4.598, 0.078], [2.507, 4.045, 5.648], [9.723, 7.516, 11.021], [4.912, 11.728, 0.741], [3.039, 10.075, 3.336], [5.588, 6.418, 10.387], [5.003, 3.164, 9.928], [2.293, 1.061, 9.689], [1.467, 4.851, 10.771], [8.672, 2.026, 0.377], [0.5, 11.66, 8.731], [4.511, 0.841, 10.308], [10.325, 4.923, 1.834], [5.697, 4.356, 6.092], [4.309, 4.56, 2.256], [10.374, 2.253, 8.631], [9.075, 8.093, 8.778], [0.832, 5.36, 1.239], [3.246, 9.759, 8.187], [9.465, 9.011, 2.546], [1.184, 2.444, 11.194]]}}, "structure_relaxed_by_dft": {"cubic_cell_side_angstrom": 11.736, "positions_angstrom": {"N": [[8.751, 2.004, 8.101], [4.033, 1.356, 6.888], [7.519, 7.573, 8.169], [11.261, 2.043, 5.191], [10.571, 4.864, 5.564], [5.445, 3.318, 2.878], [5.461, 5.595, 7.286], [1.828, 2.926, 6.749], [6.779, 4.883, 4.849], [4.234, 3.698, 5.299], [9.746, 0.618, 3.21], [3.453, 1.352, 4.024], [6.757, 3.359, 9.673], [8.636, 0.656, 5.704], [1.381, 4.052, 4.288], [2.805, 5.512, 6.51], [6.538, 0.343, 7.586], [11.499, 1.226, 7.813], [10.747, 3.889, 8.281], [8.001, 2.534, 3.589], [6.357, 3.031, 6.986], [8.164, 4.856, 7.834], [5.957, 1.451, 4.96], [10.58, 3.492, 2.905], [1.669, 0.266, 6.058], [3.904, 3.7, 8.6]], "Si": [[1.834, 1.953, 1.495], [6.846, 5.995, 8.297], [10.937, 6.957, 7.921], [4.601, 6.634, 3.428], [10.219, 0.626, 4.919], [5.703, 1.503, 6.677], [3.311, 0.46, 5.586], [7.418, 8.626, 5.294], [8.267, 0.458, 7.412], [9.618, 5.147, 11.212], [9.015, 10.433, 8.881], [3.253, 0.436, 2.528], [5.637, 11.045, 8.741], [9.397, 2.237, 2.605], [6.549, 8.871, 7.437], [7.205, 10.407, 10.392], [8.093, 7.801, 1.051], [10.765, 11.014, 10.323], [3.225, 6.864, 5.443], [1.299, 7.369, 2.131], [0.69, 1.665, 6.423], [4.204, 9.416, 0.204], [6.86, 6.558, 4.23], [10.62, 1.599, 10.887], [11.345, 3.648, 4.503], [11.121, 10.253, 5.519], [8.408, 11.18, 2.688], [7.524, 3.876, 11.191], [7.027, 3.941, 3.372], [7.558, 3.253, 8.161], [3.206, 6.496, 9.91], [3.484, 8.217, 2.073], [4.755, 2.447, 4.199], [3.822, 5.348, 7.94], [1.181, 7.393, 4.446], [2.0, 3.971, 2.621], [9.685, 8.448, 4.909], [11.591, 9.145, 1.765], [4.38, 8.461, 6.688], [8.182, 5.864, 2.388], [0.021, 9.06, 11.183], [4.529, 10.254, 5.146], [2.459, 8.772, 10.262], [11.042, 6.596, 5.577], [6.305, 8.472, 11.388], [3.024, 2.359, 7.902], [7.319, 0.065, 0.646], [9.839, 4.967, 7.243], [1.273, 10.496, 6.95], [11.248, 5.1, 9.451], [6.455, 10.076, 3.701], [0.815, 9.672, 3.849], [7.522, 1.085, 4.432], [5.338, 4.619, 0.06], [2.527, 4.04, 5.64], [9.701, 7.559, 11.042], [4.881, 0.017, 0.704], [3.01, 10.032, 3.417], [5.582, 6.454, 10.392], [5.0, 3.184, 9.934], [2.294, 1.046, 9.656], [1.484, 4.88, 10.745], [8.658, 2.04, 0.385], [0.496, 11.637, 8.726], [4.502, 0.877, 10.266], [10.336, 4.912, 1.82], [5.704, 4.356, 6.086], [4.35, 4.565, 2.244], [10.379, 2.249, 8.629], [9.083, 8.079, 8.781], [0.819, 5.392, 1.192], [3.209, 9.76, 8.175], [9.401, 9.016, 2.6], [1.169, 2.478, 11.098]]}}, "run_times": ["melt and quenches on learned NEPs in LAMMPS, and an anneal on PET-MAD-S 1.6, 6 runs (100 atoms): 3,533 to 5,190 s each on 4 vCPUs (AMD EPYC).", "r²SCAN+rVV10 relaxation in VASP, 6 runs (100 atoms): 437 to 888 s each on 16 vCPUs (AMD EPYC, Intel Xeon).", "r²SCAN response to a field in VASP, with no result: 94 s on 16 vCPUs (AMD EPYC).", "r²SCAN+rVV10 elastic constants in VASP, 6 runs (100 atoms): 1,092 to 1,422 s each on 16 vCPUs (AMD EPYC).", "HSE06 levels in VASP, 4 runs (100 atoms): 127 to 144 s each on 16 vCPUs (AMD EPYC).", "r²SCAN optical spectrum in VASP, 4 runs (100 atoms): 496 to 774 s each on 16 vCPUs (AMD EPYC).", "r²SCAN response to a field in VASP, 3 runs (100 atoms): 982 to 2,666 s each on 16 vCPUs (AMD EPYC, Intel Xeon).", "r²SCAN+rVV10 force constants in VASP, 3 runs (100 atoms): 529 to 2,152 s each on 16 vCPUs (AMD EPYC, Intel Xeon)."]}